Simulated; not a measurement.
{"formula": "Y2Ti2O7", "space_group": "Fd-3m", "property": "a first look at the phonon spectrum and its stability", "method": {"name": "harmonic phonons in a learned potential, starting from the crystal as relaxed in r²SCAN", "program": "the learned potential PET-OMat", "settings": {"potential": "PET-OMat"}, "run_in": "PET-OMat", "by_quantity": ["highest phonon at Γ without LO–TO splitting: PET-OMat, harmonic, on a structure that the potential relaxed and DFT didn't"], "in_general": "The potential, and not DFT, relaxes the crystal. Force constants come from moving each atom in a supercell. A potential has no electric fields or spins, so the LO–TO splitting is missing. In PET-MAD, 14 of 217 non-magnetic crystals known at room temperature have imaginary modes, and nine in ten of the stable ones' entropies lie within 8% of measured ones (CRC Handbook; Robie and Hemingway, 1995). The potential gives the forces, and no DFT is run. Our own scripts relax the crystal, and find the force constants and frequencies at the calculated wavevectors. phonopy interpolates, and the scripts sum over its modes."}, "notes": ["Dispersion: every mode's frequency in cm⁻¹ along three lines from Γ, in the reciprocal axes of the conventional cell, up to the wave that doubles the primitive cell. A point with * is interpolated."], "caution": "Some of these results are doubtful; see the notes after them.", "values": {"has_no_imaginary_phonon_by_a_learned_potential": false, "lowest_optical_phonon_at_Γ_(negative_if_imaginary)_by_a_learned_potential_in_cm⁻¹": -80, "highest_phonon_at_Γ_without_the_LO_shift_by_a_learned_potential_in_cm⁻¹": 751, "lowest_phonon_among_the_waves_that_double_the_cell_(negative_if_imaginary)_by_a_learned_potential_in_cm⁻¹": -71, "most_imaginary_phonon_(negative_or_0_if_there_is_none)_by_a_learned_potential_in_cm⁻¹": -80, "top_of_the_phonon_spectrum_by_a_learned_potential_in_cm⁻¹": 774, "mean_phonon_frequency_by_a_learned_potential_in_cm⁻¹": null, "ratio_of_the_lowest_phonon_gap's_upper_edge_to_its_lower_(1_if_there_is_no_gap)_by_a_learned_potential": null, "zero-point_energy_by_a_learned_potential_in_meV_per_atom": null, "vibrational_entropy_at_298_K_by_a_learned_potential_in_J/(K·mol_of_atoms)": null, "harmonic_heat_capacity_at_298_K_by_a_learned_potential_in_J/(K·mol_of_atoms)": null}, "structure": {"origin_choice": 2, "cell": {"a": 10.095}, "sites": [["Y", "16c", 0, 0, 0], ["Ti", "16d", 0.5, 0.5, 0.5], ["O", "8a", 0.125, 0.125, 0.125], ["O", "48f", 0.4204, 0.125, 0.125]], "relaxed_in": "r²SCAN", "starting_structure": "a measured one from the Crystallography Open Database"}, "notes_on_the_results": {"notes": ["Harmonic phonons in the learned potential PET-OMat, which learned PBE, from moving each atom in a supercell at least 14 Å across. The potential itself relaxed the crystal, to 11.94 Å³ per atom, and every value here is for that structure, which DFT didn't relax. The potential has no electric fields, so a polar insulator's LO–TO splitting is missing, and the top of its spectrum may be too low.", "Stability: there are imaginary modes at 3 of the 3 wavevectors that were calculated. The lowest mode is 80i cm⁻¹ at Γ. It has 74% of its kinetic energy on Ti and 21% on O. Ti moves furthest. So in this potential the crystal would distort at 0 K. A potential can invent such a mode, and only DFT can settle it.", "At Γ the optical modes are at 80i (×3), 72i (×3), 26 (×3), 71 (×2), 98 (×3), 159 (×2), 168 (×3), 225 (×3), 248 (×3), 272, 276 (×3), 287 (×3), 303 (×2), 349 (×3), 378, 388, 420 (×3), 420 (×3), 457 (×2), 483, 514 (×3), 518 (×3), 548 (×3), 561 (×3) and 751 (×3) cm⁻¹. The whole spectrum's top is 774 cm⁻¹.", "On the zone's boundary, where a wave doubles the cell, the lowest mode at each point is 71i cm⁻¹ at L and 70i cm⁻¹ at X.", "The following don't count as values, since they need every mode to be real. With every imaginary mode, which is 2.9% of all, taken as a real one of the same size, the sums over the zone give a mean frequency of 321 cm⁻¹, a zero-point energy of 59.7 meV per atom, and at 298 K an entropy of 23.2 and a heat capacity of 19.9 J/(K·mol of atoms).", "Along (ζ, 0, 0), ζ = 0: 80i (×3), 72i (×3), 0 (×3), 26 (×3), 71 (×2), 98 (×3), 159 (×2), 168 (×3), 225 (×3), 248 (×3), 272, 276 (×3), 287 (×3), 303 (×2), 348 (×3), 378, 388, 420 (×3), 420 (×3), 457 (×2), 483, 514 (×3), 518 (×3), 548 (×3), 561 (×3), 751 (×3); ζ = 1/2*: 69i (×2), 14, 26 (×2), 58 (×2), 70, 94, 98, 122 (×2), 136, 141, 144 (×2), 161, 163 (×2), 168, 172, 209 (×2), 224, 236, 237 (×2), 265, 265, 273, 285 (×2), 305, 308, 311 (×2), 330 (×2), 333, 356, 372, 409, 411, 412 (×2), 420, 422 (×2), 443, 443, 466 (×2), 498, 529, 535 (×2), 549, 559 (×2), 567, 567 (×2), 573, 760, 762 (×2); ζ = 1: 70i (×2), 39 (×2), 52 (×2), 72 (×2), 119 (×2), 120 (×2), 149 (×2), 172 (×2), 189 (×2), 195 (×2), 216 (×2), 217 (×2), 262 (×2), 267 (×2), 269 (×2), 290 (×2), 307 (×2), 326 (×2), 334 (×2), 348 (×2), 367 (×2), 392 (×2), 395 (×2), 405 (×2), 449 (×2), 449 (×2), 534 (×2), 537 (×2), 563 (×2), 567 (×2), 574 (×2), 716 (×2), 767 (×2).", "Along (ζ, ζ, 0), ζ = 0: as above; ζ = 1/2*: 76i, 18, 28, 48, 59, 59, 62, 72, 93, 126, 132, 135, 138, 155, 160, 163, 166, 174, 177, 181, 182, 216, 218, 224, 227, 242, 243, 255, 270, 286, 287, 289, 294, 305, 326, 328, 331, 343, 344, 350, 370, 375, 380, 398, 404, 425, 426, 433, 442, 447, 448, 454, 525, 533, 539, 549, 551, 557, 558, 563, 573, 578, 636, 757, 759, 770; ζ = 1: 70i (×2), 39 (×2), 52 (×2), 72 (×2), 119 (×2), 120 (×2), 149 (×2), 172 (×2), 189 (×2), 195 (×2), 216 (×2), 217 (×2), 262 (×2), 267 (×2), 269 (×2), 290 (×2), 307 (×2), 326 (×2), 334 (×2), 348 (×2), 367 (×2), 392 (×2), 395 (×2), 405 (×2), 449 (×2), 449 (×2), 534 (×2), 537 (×2), 563 (×2), 567 (×2), 574 (×2), 716 (×2), 767 (×2).", "Along (ζ, ζ, ζ), ζ = 0: as above; ζ = 1/4*: 72i, 71i (×2), 24, 43 (×2), 58 (×2), 72 (×2), 86, 117 (×2), 134, 144 (×2), 154 (×2), 165 (×2), 175, 205 (×2), 218, 230, 241, 256 (×2), 268, 271 (×2), 294 (×2), 297, 308, 324 (×2), 339 (×2), 361, 372, 406 (×2), 409, 420 (×2), 424, 433, 439 (×2), 476 (×2), 490, 519, 537, 539 (×2), 555 (×2), 560, 564 (×2), 582, 756 (×2), 767; ζ = 1/2: 71i, 69i (×2), 17, 60 (×2), 67 (×2), 85 (×2), 113, 131 (×2), 155 (×2), 176 (×2), 176 (×2), 187, 198, 207, 210, 222 (×2), 258, 264 (×2), 271, 274 (×2), 292 (×2), 308, 320, 340 (×2), 342, 357 (×2), 369, 370 (×2), 395, 406 (×2), 437, 440 (×2), 450 (×2), 450, 520, 541, 552 (×2), 553 (×2), 558, 566 (×2), 572, 669, 756, 758 (×2)."], "on_the_method": {"caveats": ["Stability: there are imaginary modes at 3 of the 3 wavevectors that were calculated.", "The following don't count as values, since they need every mode to be real. With every imaginary mode, which is 2.9% of all, taken as a real one of the same size, the sums over the zone give a mean frequency of 321 cm⁻¹, a zero-point energy of 59.7 meV per atom, and at 298 K an entropy of 23.2 and a heat capacity of 19.9 J/(K·mol of atoms)."]}}, "run_times": {"this_calculation": ["The learned potential PET-OMat, relaxation, and finite-displacement phonons in a supercell (176 atoms, 132 displacements): 73 s on 4 vCPUs (AMD EPYC).", "phonopy, phonon spectrum and thermal properties from given force constants (22 atoms): 2 s on 4 vCPUs (AMD EPYC).", "phonopy, phonon dispersion from given force constants (22 atoms): 1 s on 4 vCPUs (AMD EPYC).", "Together these used 5.1 vCPU-minutes."]}}